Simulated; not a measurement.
{"formula": "BaTiF6", "space_group": "Fm-3m", "property": "orbital make-up of the electronic states", "method": {"name": "r²SCAN, with Löwdin's projections of the states", "program": "our DFT code", "known_error": "In our tests on 61 crystals, our DFT code and VASP agreed within 0.05 eV on a centre and 1 point on a share nine times in ten, but another choice of orbitals often changes a share by 10 to 60% of itself, and typically moves a centre by 0.1 eV, or by 0.3 for an early metal's d and 0.7 for a metal's p."}, "notes": ["Our DFT code projects the states on free atoms' orbitals, made orthogonal by Löwdin's method, and our own script averages over energy, so counts and shares are approximate.", "A shell's centre is the mean energy of the middle 80% of its filled states, over all its element's atoms, and its marks are the means around their 10% and 90% points. Its count includes its share of the bonds, so a formally empty shell has one too.", "What a shell has below the lowest energy that is counted, as in the 2s bands of N, O and F, is left out, so its count can be short.", "Energies are from the valence-band top, and states are counted down to −12 eV, or −17 for Ba 5p. A shell may have gaps between its marks, so its centre is a mean and needn't be a level. Weight in a distant band can pull a mark far out, and the centre too.", "The shares of the highest filled and the lowest empty state are means over any states that are degenerate with them. Those within 0.3 eV can differ, since a flatter band nearby can outweigh that state.", "The rest of the states lies in shells that aren't named, such as most elements' outer s, or in no orbital, as between the atoms. Most metals' empty p shells aren't projected on, so their neighbours' counts and shares take in part of that weight.", "The empty d shell of Ba is projected on for the shares, and not for the counts.", "The d shell of Ba is wide enough to take in part of the neighbours' states, so its weight in the filled states can be too high.", "These states are calculated without spin–orbit coupling, which would split Ba 5p.", "The remaining notes are on the crystal's structure and ground state.", "The gap of a halide in r²SCAN is typically 25 to 35% too narrow, by our tests."], "values": {"filled_shells": {"Ba 5p": {"electrons_per_atom": 5.9, "centre_eV": -8.15, "lower_mark_eV": -8.2, "upper_mark_eV": -6.7}, "Ti 3d": {"electrons_per_atom": 1.7, "centre_eV": -2.25, "lower_mark_eV": -2.8, "upper_mark_eV": -1.9}, "F 2p": {"electrons_per_atom": 5.6, "centre_eV": -1.11, "lower_mark_eV": -2.4, "upper_mark_eV": -0.1}}, "shares_within_0.3_eV_of_the_valence_band_top_percent": {"F 2p": 99, "Ba 5d": 1}, "shares_within_0.3_eV_of_the_conduction_band_bottom_percent": {"Ti 3d": 81, "F 2p": 15, "Ba 5d": 2, "the rest": 3}, "shares_of_the_highest_filled_state_percent": {"F 2p": 100}, "shares_of_the_lowest_empty_state_percent": {"Ti 3d": 81, "F 2p": 11, "Ba 5d": 6, "the rest": 2}}, "structure": {"cell": {"a": 8.936}, "sites": [["Ba", "4a", 0, 0, 0], ["Ti", "4b", 0.5, 0.5, 0.5], ["F", "24e", 0.2905, 0, 0]], "relaxed_in": "r²SCAN", "starting_structure": "a calculated one from the Alexandria database"}, "ground_state": {"method": "r²SCAN", "program": "our DFT code", "energy_above_hull_meV_per_atom": 71, "magnetic_order": "none"}, "notes_on_the_results": {"notes": ["The highest energy at which Ba 5p holds most of the states is −8.11 eV, and the next band begins 5.15 eV above that.", "The remaining notes are on the crystal's structure and ground state.", "The crystal lies 71 meV per atom above another structure of this formula, one from the Materials Project in space group R-3m."]}, "run_times": {"this_property": ["Our DFT code, r²SCAN single point with density of states, 2 runs (8 atoms, 5×5×5 k-mesh, 11×11×11 k-mesh for the density of states): 5 to 6 s each on 16 vCPUs (AMD EPYC).", "Of these, the runs added for the analysis of the shells (methods run: r²SCAN) used 96 vCPU-seconds.", "Of these, the runs added for the analysis of the band edges (methods run: r²SCAN) used 80 vCPU-seconds.", "A calculation may also rest on runs that weren't added for it."]}}